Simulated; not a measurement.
{"step": "CH3CCHC(CH2)O* → CH2CCHC(CH2)O* + H*", "face": "NiSi(010)", "about": "Part of a network of reactions for the thermal atomic layer deposition of NiSi on itself. The slab was cut from the crystal at rev-vdW-DF2's lattice (a = 5.156, b = 3.364, c = 5.600 Å), and is 6.7 Å thick, with its lowest 40% of atoms held and Ni and Si outermost. In rev-vdW-DF2 its surface energy is 16% above that of the lowest face that was tried, (111), at chemical potentials midway between those of the film's equilibria with its two neighbouring solids. In rev-vdW-DF2's tests of this slab with Cl, CO and an adatom, a finer k-mesh than the energies' moved an energy of adsorption by up to 0.01 eV (0.9%), a wider cell (where the site was the same) by 0.05 eV (3.9%), and more held layers by 0.03 eV (2.3%), where the percentages are of those energies' mean size. Large adsorbates in the wide cell also shift the top atoms sideways, by up to 0.5 Å, which those tests don't cover. ", "method": "Plane-wave PAW DFT in our DFT code. rev-vdW-DF2 made the structures and vibrations, from starts that learned potentials proposed, and r²SCAN+rVV10, optB88-vdW and RPBE are single points on those structures. optB88-vdW is close kin to rev-vdW-DF2, so their agreement shows little, and RPBE has no dispersion, so it binds large fragments too weakly. A star marks what is adsorbed. Each fragment is alone in its cell on a clean face, where a film that grows is crowded and rough. Energies are electronic, with no zero-point energy unless they say so. The slab is Ni40Si40, with its lowest 32 atoms held, in a cell of 1.16 nm² by 22.5 Å, with a dipole correction. Its k-mesh is 2×2 shifted for structures and 3×3 shifted for energies, which are extrapolated from a Gaussian smearing of 0.2 eV. Each energy had a search for lower electronic states. rev-vdW-DF2's also tested for a magnet, and the other methods have spin only where it found one. Wavenumbers are with the slab held still, so by the reduced mass the stretch of a bond to one of its atoms is too low, by up to about half where that atom is much the lighter. Reactants and products are each at their lowest found, and apart, from runs that aren't among those timed here. Atoms count as bonded within 1.22 times the sum of their covalent radii plus 0.1 Å, and hollows of different stacking aren't told apart.", "search": "The learned potential PET-MAD began 18 scans and 40 guesses with the bonds half made, and refined the lowest, which it also tried at 24 other places. Another learned potential climbed from 32 copies of the lowest tops. DFT tried 3 of the lowest paths, and a lower one may exist. Moves between sites and conformers are taken to be faster than the step. One calculator jumped between all these structures, which is the likely cause of any warning on its trajectory's energy.", "known_errors": ["Against 15 barriers of small molecules on Ru, Rh, Ir and NiAl, derived from measurements (three are those of functionals that match molecular beams, one of them RPBE), the mean absolute error was 0.41 eV (46% of the mean size) in rev-vdW-DF2, 0.50 (55%) in r²SCAN+rVV10, 0.35 (39%) in optB88-vdW and 0.16 (18%) in RPBE. On average rev-vdW-DF2 put the 7 from the gas 0.56 eV (77%) too low, the 5 splittings on the surface 0.29 eV (31%) too low and the 3 recombinations 0.28 eV (22%) too high. In rev-vdW-DF2, 29 differences between them of over 0.2 eV (0.87 on average) were 58% off, and 86% had the right sign. So rev-vdW-DF2 missed our pass mark (0.2 eV and 25%, with differences under 50% off and 85% right in sign). RPBE met it. Trends between faces are barely tested. No measured case had a halogen, a precursor or a large ligand, or was on Mo or a silicide.", "A random 162 steps were searched again on PET-MAD alone, about three times as hard and from another seed. In rev-vdW-DF2 its top was over 0.1 eV lower (about 14% of a typical barrier) in 24, and that much higher in 11. Only 10 of the lower ones were converged saddles that lead to the products, and those were at most 0.5 eV lower.", "As a test of the program alone, VASP made r²SCAN+rVV10 single points on the same structures for 1099 steps of smaller fragments without spin. Its barriers differed from our DFT code's by a mean 0.004 eV (0.6% of their mean size), and by at most 0.03."], "outcome": "The top is a saddle that was converged on DFT's forces, with a negative curvature along its mode. DFT relaxations from its two sides gave the structures before and after it. Those could stop at 0.05 eV/Å, so either may be a shelf and no true minimum.", "top_above_the_reactants_eV": {"rev-vdW-DF2": 0.92, "r²SCAN+rVV10": 1.01, "optB88-vdW": 0.98, "RPBE": 1.08, "range": "0.16 eV, 16% of their mean size (0.09 eV without RPBE)"}, "reaction_energy_eV": {"rev-vdW-DF2": 0.04, "r²SCAN+rVV10": -0.01, "optB88-vdW": 0.06, "RPBE": 0.27, "range": "0.28 eV, of values near zero (0.07 eV without RPBE)", "signs": "too near zero to tell"}, "rates": {"about": "By transition-state theory, at kT/h over the highest in free energy of the top and the two sides, with no tunnelling, diffusion or count of equivalent paths. Where two fragments meet, a constant is per site, and is to be multiplied by both coverages. The adsorbate's atoms vibrate harmonically on a rigid slab, with imaginary modes and those under 50 cm⁻¹ raised to that, which understates the entropy of what is loosely bound.", "°C": [200, 300, 400], "forward": {"rev-vdW-DF2_zero_point_change_to_the_top_eV": -0.15, "rev-vdW-DF2_prefactor_over_the_top_at_300_°C_per_s": "2.3e+12", "log10_rate_constant_per_s": {"rev-vdW-DF2": [4.2, 5.6, 6.7], "r²SCAN+rVV10": [3.2, 4.8, 6.0], "optB88-vdW": [3.5, 5.1, 6.2], "RPBE": [2.4, 4.2, 5.4], "range": [1.8, 1.4, 1.3], "range_without_RPBE": [1.0, 0.8, 0.7]}}, "backward": {"rev-vdW-DF2_zero_point_change_to_the_top_eV": -0.03, "rev-vdW-DF2_prefactor_over_the_top_at_300_°C_per_s": "6.1e+12", "log10_rate_constant_per_s": {"rev-vdW-DF2": [3.8, 5.4, 6.5], "r²SCAN+rVV10": [2.3, 4.1, 5.4], "optB88-vdW": [3.4, 5.1, 6.2], "RPBE": [4.5, 6.0, 7.0], "range": [2.2, 1.9, 1.6], "range_without_RPBE": [1.5, 1.3, 1.1]}}}, "in_rev-vdW-DF2": {"apart": {"CH3CCHC(CH2)O*": "C to 1 Si; O to 1 Si; C to 1 Ni; C to 1 Ni and 1 Si", "CH2CCHC(CH2)O*": "C to 1 Si (×2); C to 1 Ni (×3); O to 1 Si", "H*": "H to 1 Si"}, "along_the_path": {"before": {"eV_against_the_top_on_the_structures_mesh": -0.85, "parting_C9–H12_Å": 1.1, "bonded": "C to 1 Si; O to 1 Si; C to 1 Ni; C to 1 Ni and 1 Si"}, "top": {"eV_against_the_top_on_the_structures_mesh": 0.0, "parting_C9–H12_Å": 1.74, "bonded": "C to 1 Si; O to 1 Si; C to 1 Ni (×2); C to 1 Ni and 1 Si; H to 1 Ni"}, "after": {"eV_against_the_top_on_the_structures_mesh": -0.75, "parting_C9–H12_Å": 3.05, "bonded": "C to 1 Si; O to 1 Si; C to 1 Ni (×2); C to 1 Ni and 1 Si; H to 1 Si"}}, "at_the_top": {"bonds_to_the_slab_Å": {"C1–Si(s)": [1.96], "O5–Si(s)": [1.7], "C6–Ni(s)": [2.21], "C8–Si(s)": [1.95], "C8–Ni(s)": [2.07], "C9–Ni(s)": [2.1], "H12–Ni(s)": [1.56]}, "own_bonds_Å": {"C1–C4": 1.48, "C4–O5": 1.34, "C4–C6": 1.39, "C6–C8": 1.47, "C8–C9": 1.44}, "bader_charge_e": -2.1, "bader_charges_e": {"C1": -0.57, "C4": 0.57, "O5": -1.37, "C6": -0.1, "C8": -0.66, "C9": -0.1}, "work_function_eV": {"clean": 5.01, "with_it": 4.35}, "d_band_centre_of_the_bonded_atoms_when_clean_eV": -1.77, "largest_move_of_a_slab_atom_Å": 0.44, "wavenumbers_cm-1": "772i 141 169 213 254 315 341 378 434 460 480 515 563 608 652 729 766 856 918 958 1011 1013 1038 1117 1181 1230 1314 1387 1425 1474 1508 2977 2998 3004 3051 3083", "structure_Å": "C1 0.00 0.00 1.92; H2 -0.78 -0.46 2.54; H3 1.00 -0.33 2.22; C4 -0.10 1.47 1.84; O5 1.04 2.11 1.54; C6 -1.29 2.21 1.89; H7 -2.11 1.75 2.47; C8 -1.43 3.64 1.58; C9 -2.54 4.32 2.17; H10 -3.11 3.79 2.94; H11 -2.50 5.40 2.29; H12 -3.95 4.47 1.15; Si(s) -0.51 -0.32 0.06; Si(s) 1.75 2.28 0.01; Ni(s) -2.05 1.42 -0.03; Si(s) -0.58 4.67 0.16; Ni(s) -2.91 3.86 0.15"}}, "run_times": ["a search for a fragment's poses with the learned potential PET-MAD (92 atoms): 662 s on 16 vCPUs (Intel Xeon).", "a search for a step's saddles with the learned potential PET-MAD (92 atoms): 1,005 s on 16 vCPUs (Intel Xeon).", "rev-vdW-DF2 search for a saddle and its ends in our DFT code, with the learned potential PET-MAD choosing the steps, 2 runs (92 atoms): 450 to 3,929 s each on 16 vCPUs (AMD EPYC, Intel Xeon).", "rev-vdW-DF2 relaxation of a slab in our DFT code (80 atoms): 40 s on 16 vCPUs (Intel Xeon).", "rev-vdW-DF2 single point on a slab in our DFT code, with a search for lower electronic states, 3 runs (80 to 92 atoms): 25 to 828 s each on 16 vCPUs (AMD EPYC, Intel Xeon).", "r²SCAN+rVV10 single point on a slab in our DFT code, with a search for lower electronic states, 2 runs (80 to 92 atoms): 243 to 297 s each on 16 vCPUs (Intel Xeon).", "optB88-vdW single point on a slab in our DFT code, with a search for lower electronic states, 2 runs (80 to 92 atoms): 48 to 57 s each on 16 vCPUs (AMD EPYC, Intel Xeon).", "RPBE single point on a slab in our DFT code, with a search for lower electronic states, 2 runs (80 to 92 atoms): 28 to 83 s each on 16 vCPUs (AMD EPYC, Intel Xeon).", "searches for saddles and their ends with a learned potential, and not DFT (92 atoms): 22 s on one shared H100.", "rev-vdW-DF2 force constants of an adsorbate by finite differences in our DFT code, 2 runs (92 atoms): 555 to 1,029 s each on 16 vCPUs (AMD EPYC, Intel Xeon)."]}